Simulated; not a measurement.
{"step": "H in the O vacancy → the vacancy + H on a nearby anion, in a cell of charge +1", "site": "a vacancy of O", "place": "0.9 Å into the amorphous Al₂O₃ from interface 1, amorphous HfO₂ under amorphous Al₂O₃", "stack": "amorphous HfO₂ on amorphous Al₂O₃", "series": ["the reactions of one O vacancy (at O201, a vacancy of O) in a stack of amorphous HfO₂ on amorphous Al₂O₃, by the reagent", "the step H in the O vacancy → the vacancy + H on a nearby anion, in a cell of charge +1, at the O vacancy of amorphous Al₂O₃ in a stack of amorphous HfO₂ on amorphous Al₂O₃, by its depth at interface 1, amorphous HfO₂ under amorphous Al₂O₃", "H in the O vacancy → the vacancy + H on a nearby anion, in a cell of charge +1, at the vacancy that O201 leaves in a stack of amorphous HfO₂ on amorphous Al₂O₃, and in stacks made from the same glass, by the share of Zr among Hf and Zr"], "model": "The clean cell has 250 atoms and is 11.0 × 11.0 Å in the plane. It repeats 12 Å of amorphous HfO₂ and 11 Å of amorphous Al₂O₃, with no vacuum. The periodic stack has 12 Å of amorphous HfO₂ and 11 Å of amorphous Al₂O₃, with two abrupt interfaces and no hydrogen. Both glasses were melted and quenched together, with walls to keep their cations from mixing, on the learned potential NEP89, and then annealed on the learned potential PET-MAD, while a restraint kept the layers from polarising along the normal. This one was chosen from 8 that r²SCAN relaxed, by their energies, gaps, built-in fields and odd coordinations. r²SCAN aged it by keeping whichever of 210 local disturbances lowered it, and relaxed its atoms and its period at a fixed area. It is one model of many possible local structures.", "method": "Plane-wave PAW DFT in our DFT code, with waves that fade out about a cutoff of 510 eV and end at 561, the one k-point (¼, ¼, ¼) and 0.01 eV of Gaussian smearing. A model of springs sketched routes for this step, with its possible partners and the sides from which they meet. A learned potential followed those, and proposed 4 routes. The meta-GGA r²SCAN took a single point at each one's top, and relaxed the ends of each, with all atoms free in a fixed lattice. It ran a climbing-image nudged elastic band of five inner images on 2 of them, and the one with about the lowest top is given, with a preference for the named bonds and for low ends. The screened hybrid HSE06 then relaxed that route's ends and band again. The values in the double range-separated hybrid HISS are single points on HSE06's structures. A charge's periodic images are removed by this study's own solution of Komsa and Pasquarello's model for layered dielectrics. A band edge is the bulk's in the same functional, lined up by the potential in its layer. Every functional's start, top and end were solved with a search for lower electronic states. This is one step at one site of one model, and another mechanism can be lower. The energies have no vibrations, tunnelling or temperature.", "known_errors": "Against 10 measured activation energies of H₂'s reaction with dangling bonds and of the H's loss, with zero-point terms, HSE06 was 0.35 eV off on average (16% of their size). That missed our marks, but beat predicting no change between like cases. The others' mean misses were: HISS 0.36 eV (17%), r²SCAN 0.39 eV (18%). At the Si and Ge of a channel, its barriers counted from H₂ in the gas were on average 0.33 eV too low (21%), and its energies to free an H atom 0.48 eV too high (18%). Some of the measured barriers count from H₂ dissolved in the oxide, which could move that first error by 0.1 eV (6%) either way. Those are all in Si, SiGe, SiC or SiO₂, and no other material's, passivant's or step's energy was checked. In 162 cases drawn at random, a wider search from another seed found a top over 0.1 eV lower in r²SCAN for 11, by up to 1.05 eV (65% of its barrier). In 124 cases, VASP's r²SCAN barrier on the same structures differed by 0.01 eV on average (0.9%).", "notes": ["In r²SCAN another route's end, with the products placed otherwise, lies 1.03 eV under this one's, so the barrier from there is that much higher."], "conventions": "The reaction energy is the end's less the start's. Each is this route's own local minimum, with the reactants or the products side by side, and their lowest form can lie well under it. Atoms keep their numbers in the clean stack, but for added ones and the site's own H, which follow those, and z runs across the layers. Each near atom is given in one periodic image, so a bond may cross the cell's edge. An IAO charge is an atom's charge in our DFT code's intrinsic atomic orbitals. This thin cell's gap is wider than the bulk's, so it can hold a carrier on atoms that it would leave in a thick layer.", "bonds_in_HSE06": {"broken": ["Hf17–H251", "Al158–H251"], "formed": ["O188–H251"]}, "barrier_eV": {"HSE06": 3.03, "HISS": 3.35, "r²SCAN": 3.07}, "reverse_barrier_eV": {"HSE06": 0.16, "HISS": 0.21, "r²SCAN": 0.06}, "reaction_energy_eV": {"HSE06": 2.88, "HISS": 3.14, "r²SCAN": 3.01}, "agreement_of_the_functionals": {"spread_of_the_barrier": "0.32 eV, or 11% of HSE06's barrier", "all_give_the_reaction_energy_one_sign": true}, "paths": {"HSE06": {"distance_along_it_angstrom": [0.0, 0.39, 1.17, 1.75, 2.33, 2.63, 3.0], "uncorrected_energy_eV": [0.0, 0.04, 0.52, 1.57, 3.02, 2.89, 2.84], "lengths_angstrom": {"Hf17–H251": [2.37, 2.53, 3.27, 3.74, 4.07, 4.26, 4.47], "Al123–H251": [2.79, 2.65, 2.35, 2.17, 2.07, 2.15, 2.26], "Al158–H251": [1.69, 1.68, 1.65, 1.74, 2.1, 2.32, 2.48], "O188–H251": [3.13, 2.97, 2.4, 1.86, 1.18, 1.01, 0.98]}}, "r²SCAN": {"distance_along_it_angstrom": [0.0, 0.39, 0.9, 1.41, 1.9, 2.39, 2.91], "uncorrected_energy_eV": [0.0, 0.04, 0.28, 0.82, 2.0, 3.05, 2.97], "lengths_angstrom": {"Hf17–H251": [2.36, 2.53, 2.99, 3.45, 3.82, 4.1, 4.43], "Al123–H251": [2.79, 2.65, 2.44, 2.29, 2.14, 2.08, 2.25], "Al158–H251": [1.69, 1.68, 1.65, 1.66, 1.81, 2.14, 2.46], "O188–H251": [3.13, 2.96, 2.61, 2.22, 1.71, 1.15, 0.99]}}}, "hydrogen's_vibrations_in_r²SCAN": {"moving_atoms_with_all_others_held": ["H251"], "harmonic_modes_per_cm": {"start": [719, 788, 1515], "top": ["689i", 1127, 1323], "end": [797, 1003, 3067]}, "zero_point_energy_to_add_eV": {"barrier": {"H": -0.036, "D": -0.025}, "reverse_barrier": {"H": -0.15, "D": -0.106}, "reaction_energy": {"H": 0.114, "D": 0.081}}}, "rates": {"about": "Estimates as (kT/h) exp(−barrier/kT), with any zero-point term above, and with no entropy or tunnelling. They are for atoms that already lie as at that end, so the supply of a reactant isn't in them. A barrier under 0.15 eV has none, nor has a path with no top between its ends, or an end that is held or that lies over a dip. The isotope ratio is from the harmonic partition functions of the modes above. An error of 0.1 eV is a factor of 18 at 125 °C, and of 6 at 400 °C.", "forward at 125 °C": {"log10_per_second": {"HSE06": -25.0, "HISS": -29.0, "r²SCAN": -25.5}, "spread_in_decades": 4.0, "rate_over_that_with_D_for_every_moving_H": 1.5}, "forward at 400 °C": {"log10_per_second": {"HSE06": -9.3, "HISS": -11.7, "r²SCAN": -9.6}, "spread_in_decades": 2.4, "rate_over_that_with_D_for_every_moving_H": 1.5}}, "electrons_in_HSE06": {"gap of amorphous HfO₂, eV": 5.55, "start": {"iao_charges": {"H251": -0.29, "Al158": 1.15, "Al123": 1.3, "Hf17": 1.62, "O188": -0.89}}, "top": {"iao_charges": {"H251": 0.23, "Al158": 0.72, "Al123": 1.2, "Hf17": 1.6, "O188": -0.77}, "localised orbitals over the valence edge of amorphous HfO₂": [{"eV": 1.94, "spin": "both", "filling": 1.0, "largest_shares": {"H251": 0.26, "Al158": 0.26, "O188": 0.09, "Hf17": 0.06}}, {"eV": 5.26, "spin": "both", "filling": 0.0, "largest_shares": {"Hf17": 0.23, "H251": 0.12, "Al158": 0.07, "O188": 0.04}}]}, "end": {"iao_charges": {"H251": 0.37, "Al158": 0.66, "Al123": 1.15, "Hf17": 1.57, "O188": -0.71}, "localised orbitals over the valence edge of amorphous HfO₂": [{"eV": 2.09, "spin": "both", "filling": 1.0, "largest_shares": {"Al158": 0.35, "Hf17": 0.12, "H251": 0.1, "Al123": 0.08}}, {"eV": 5.35, "spin": "both", "filling": 0.0, "largest_shares": {"Hf17": 0.19, "H251": 0.1, "Al158": 0.06, "Hf23": 0.04}}]}}, "ends_in_HSE06": {"start": [{"atom": "H251", "bonds_angstrom": {"Al158": 1.689, "Hf17": 2.373}, "bond_angles_degrees": [132.8]}, {"atom": "Al158", "bonds_angstrom": {"H251": 1.689, "O245": 1.768, "O66": 1.776, "O232": 1.814}, "bond_angles_degrees": [97.9, 99.8, 105.7, 114.5, 115.8, 119.8]}, {"atom": "Al123", "bonds_angstrom": {"O221": 1.748, "O116": 1.756, "O188": 1.777, "O100": 1.796}, "bond_angles_degrees": [91.2, 92.2, 108.5, 110.5, 113.1, 130.9]}, {"atom": "Hf17", "bonds_angstrom": {"O93": 2.062, "O197": 2.095, "O85": 2.098, "O210": 2.109, "O50": 2.144, "H251": 2.373, "O81": 2.45}}, {"atom": "O188", "bonds_angstrom": {"Al123": 1.777, "Al149": 1.83, "Al159": 1.846}, "bond_angles_degrees": [109.9, 117.2, 122.8]}], "end": [{"atom": "H251", "bonds_angstrom": {"O188": 0.983}}, {"atom": "Al158", "bonds_angstrom": {"O66": 1.812, "O245": 1.855, "O232": 1.935}, "bond_angles_degrees": [95.7, 106.0, 110.8]}, {"atom": "Al123", "bonds_angstrom": {"O221": 1.739, "O100": 1.787, "O116": 1.816, "O188": 1.894}, "bond_angles_degrees": [83.0, 89.6, 103.7, 107.2, 117.0, 135.2]}, {"atom": "Hf17", "bonds_angstrom": {"O85": 2.077, "O197": 2.1, "O210": 2.118, "O93": 2.122, "O50": 2.185, "O81": 2.524}}, {"atom": "O188", "bonds_angstrom": {"H251": 0.983, "Al123": 1.894, "Al149": 1.957, "Al159": 2.064}, "bond_angles_degrees": [98.6, 102.1, 104.5, 107.0, 116.3, 124.7]}]}, "near_atoms_in_HSE06_angstrom": {"start": {"H251": [-0.45, 1.02, -1.56], "O188": [0.89, -0.75, 0.65], "Al123": [1.93, -0.13, -0.65], "Al158": [-1.5, -0.3, -1.67], "O245": [-0.52, -1.72, -1.32], "Al159": [0.38, -2.48, 0.27], "Al149": [1.13, -0.32, 2.41], "O73": [-2.14, 0.52, 1.76], "O100": [2.41, 1.59, -0.41], "Al157": [-1.06, 1.9, 2.08], "Al163": [-1.9, -1.38, 2.01], "O224": [-0.41, -1.06, 2.92], "O186": [0.5, 1.36, 2.73], "O95": [-1.31, -2.75, 0.91], "O221": [2.02, -0.56, -2.34], "O232": [-3.12, -0.23, -0.86], "O116": [3.38, -0.69, 0.16], "O66": [-1.57, -0.49, -3.44], "O205": [1.26, -3.38, 1.57], "O119": [3.22, 0.83, 2.29], "Al152": [3.83, 1.04, 0.66], "Hf17": [0.44, 2.51, -3.18], "O81": [1.01, 3.87, -1.23], "O223": [2.08, -1.38, 3.46], "O197": [-1.14, 3.58, -2.33], "O50": [1.1, 0.82, -4.34]}, "top, those over 0.1 Å from the start": {"H251": [0.0, 0.0, 0.0], "O188": [0.79, -0.64, 0.59], "Al123": [1.92, -0.08, -0.76], "Al158": [-1.39, -0.26, -1.55], "O245": [-0.51, -1.84, -1.3], "Al149": [1.19, -0.24, 2.46], "O221": [2.11, -0.63, -2.4], "O116": [3.28, -0.73, 0.17]}, "end, those over 0.1 Å from the start": {"H251": [-0.02, -0.16, 0.46], "O188": [0.83, -0.62, 0.67], "Al123": [1.85, -0.04, -0.82], "Al158": [-1.35, -0.19, -1.63], "Al159": [0.37, -2.59, 0.24], "Al149": [1.25, -0.21, 2.54], "O221": [2.12, -0.62, -2.43], "O116": [3.23, -0.74, 0.14], "O119": [3.12, 0.76, 2.28], "O50": [1.12, 0.79, -4.43]}}, "other_routes_in_r²SCAN": ["Its top lies 0.20 eV over the given one's."], "run_times": ["r²SCAN relaxation in our DFT code (250 atoms): 68 s on 16 vCPUs (AMD EPYC).", "r²SCAN single point with a search for lower states in our DFT code, 4 runs (250 atoms): 233 to 2,120 s each on 16 vCPUs (AMD EPYC, Intel Xeon).", "sketches of the reaction's routes from a model of springs: 5 s on 2 vCPUs (Intel Xeon).", "searches for saddles and their ends with a learned potential, and not DFT (250 atoms): 44 s on one shared H100.", "r²SCAN single point in our DFT code, 4 runs (250 atoms): 63 to 95 s each on 16 vCPUs (AMD EPYC).", "r²SCAN relaxation of a reaction's end in our DFT code, 8 runs (250 atoms): 86 to 363 s each on 16 vCPUs (AMD EPYC, Intel Xeon).", "r²SCAN elastic band in our DFT code, 2 runs (250 atoms): 645 to 878 s each on 16 vCPUs (AMD EPYC).", "HSE06 relaxation in our DFT code (250 atoms): 497 s on 16 vCPUs (AMD EPYC).", "HSE06 single point with a search for lower states in our DFT code (250 atoms): 50 s on one H200.", "HSE06 relaxation of a reaction's end in our DFT code, 2 runs (250 atoms): 647 to 860 s each on 16 vCPUs (AMD EPYC, Intel Xeon 6975P-C).", "HSE06 elastic band in our DFT code (250 atoms): 4,125 s on 32 vCPUs (Intel Xeon).", "HSE06 single point with a search for lower states in our DFT code, 3 runs (250 atoms): 1,278 to 2,655 s each on 32 vCPUs (Intel Xeon).", "HISS single point with a search for lower states in our DFT code, 3 runs (250 atoms): 1,234 to 2,576 s each on 32 vCPUs (AMD EPYC, Intel Xeon).", "HISS single point with a search for lower states in our DFT code (250 atoms): 88 s on one H200.", "r²SCAN displacements of hydrogen in our DFT code, 3 runs (250 atoms): 236 to 383 s each on 16 vCPUs (AMD EPYC, Intel Xeon)."]}